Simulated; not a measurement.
{"formula": "FrCoS2", "space_group": "Immm", "property": "electric field gradients and quadrupole couplings", "method": {"name": "r²SCAN+rVV10", "program": "dft", "known_error": "In our tests on 74 crystals, none a known magnet or with a U, 83 quadrupole couplings lay typically 10% from the measured ones, but small ones can be far off, and in four salts with nearly degenerate d orbitals Fe's Mössbauer splittings were mostly 1.6 to 3 times too large."}, "notes": ["The gradients are for atoms at rest. Vzz is the tensor's principal value of largest size. A coupling is the size of eQVzz/h, for the isotope's tabulated quadrupole moment Q (Stone, IAEA, INDC(NDS)-0833, 2021). A site's number counts its element's sites in the structure's order.", "We haven't compared a gradient at Fr with measurement, so the known error doesn't cover it.", "The values leave out spin–orbit coupling.", "The remaining notes are on the crystal's structure and ground state.", "Nearly all the compounds of Fr from which the hull is built are copies of like elements' compounds, so a missing competing phase is likelier than usual.", "Without a U, r²SCAN+rVV10 can turn an insulating sulfide or selenide with moments into a metal, as r²SCAN did GaV₄S₈ in our tests, though most such metals had no gap in HSE06 either.", "r²SCAN+rVV10 can give a metal moments that are too large, or that the real one lacks, and can choose the wrong order."], "caution": "Some of these results are doubtful; see the notes after them.", "values": {"sites": {"Fr": {"Vzz_1e21_V_per_m2": 12.9, "asymmetry": 0.29}, "Co": {"Vzz_1e21_V_per_m2": -8.14, "asymmetry": 0.02, "Vzz_axis": "along a", "isotope": "59Co", "quadrupole_coupling_size_MHz": 82.7, "highest_NQR_line_MHz": 17.7}, "S1": {"Vzz_1e21_V_per_m2": -6.14, "asymmetry": 0.18, "isotope": "33S", "quadrupole_coupling_size_MHz": 10.3, "highest_NQR_line_MHz": 5.18}, "S2": {"Vzz_1e21_V_per_m2": -6.9, "asymmetry": 0.21, "isotope": "33S", "quadrupole_coupling_size_MHz": 11.6, "highest_NQR_line_MHz": 5.83}}}, "structure": {"cell": {"a": 5.376, "b": 7.142, "c": 11.936}, "sites": [["Fr", "4i", 0, 0, 0.3291], ["Co", "4e", 0.248, 0, 0], ["S", "4g", 0, 0.2414, 0], ["S", "4j", 0.5, 0, 0.1438]], "relaxed_in": "r²SCAN+rVV10", "starting_structure": "a guess, made by putting other elements into another crystal's structure, with its cell estimated from like compounds, by learned potentials and a fit to DFT's volumes"}, "ground_state": {"method": "r²SCAN+rVV10", "program": "dft", "energy_above_hull_meV_per_atom": 3, "magnetic_order": "ferrimagnetic"}, "notes_on_the_results": {"notes": ["By Löwdin's projections, Co's d orbitals hold 7.49 electrons, and dxy + dx²−y² − (dxz + dyz)/2 − dz² is −0.24, with z along the axis of Vzz. These counts move charge from anions to cations, so they compare only between sites with like neighbours, and to about 0.03 electron. A positive imbalance makes Vzz more positive, but uneven p orbitals, which aren't counted, often outweigh it.", "At Fr, S1 and S2, a coarser mesh of k-points may change the gradient by up to a quarter, or by 0.04 × 10²¹ V/m² where it is small.", "The gradients are those of the magnetic state, whose order, uneven filling of the orbitals or slight distortion can give a site a gradient or an asymmetry that the structure's symmetry forbids. Where it makes a site's atoms differ, the largest is given. Vzz runs from −8.14 to +2.98 at Co. An NQR line leaves out the hyperfine field of that order, which would split it.", "The remaining notes are on the crystal's structure and ground state.", "In its magnetic order, a distortion shifts atoms by up to 0.01 Å, which is averaged out in the structure that is given."]}, "run_times": {"this_property": ["r²SCAN+rVV10 single point with electric field gradients, 2 runs (16 atoms, spin-polarised): 50 s (180 k-points) and 4.8 min (432 k-points) on 16 vCPUs.", "r²SCAN+rVV10 single point (16 atoms, 180 k-points, spin-polarised): 1.8 min on 16 vCPUs (Intel Xeon).", "Together these used 2.0 vCPU-hours."]}}